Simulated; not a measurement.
{"formula": "Mg2SnO4", "space_group": "P4_122", "property": "core-level shift in X-ray photoemission", "of": {"line": "Mg 2p", "reference": "magnesium, in space group 194"}, "method": {"name": "r²SCAN without spin–orbit coupling, with a core electron taken out of one atom in a supercell of 56 atoms, and the valence electrons relaxed (ΔSCF). Our own script subtracts the reference crystal's result", "program": "VASP 6.6.1, with our DFT code and pydefect 0.10.1 for a charged supercell's images", "known_error": "In our tests on 16 lines of oxides with a gap, 11 shifts were 0.4 to 1.5 eV above the measured ones, by 1.1 on average, and the others, which were Ti's and those of the narrow-gap Bi₂O₂Se, were up to 0.8 below them."}, "notes": ["The hole leaves the supercell charged. The screening part includes a correction of +0.73 eV for its periodic images, with the electrons' permittivity of 3.3 that our DFT code gives in r²SCAN.", "Where Mg is bonded to oxygen or fluorine, as here, its line is less sure than usual. In our tests on oxides, a second code's shifts differed from VASP's by 0.3 to 0.5 eV.", "Counted from the valence band's top, as the known error's measurements of such crystals are too, a shift tells as much of that top as of the atom's charge. Counted from the Fermi level, as most spectra are, the line would lie higher by up to that top's real distance from the conduction band. The top is r²SCAN's, whose error differs between kinds of state, so a small shift between two crystals with unlike tops may be the functional's.", "The sites of Mg are numbered as the structure lists them, and a value without a site is the mean over its atoms.", "A positive shift is a higher binding energy than the reference's. The initial-state part is from the level's depth in the ground state, and the screening part is positive where the hole is screened less well than in the reference. Satellites, vibrations and surfaces are left out.", "The level's depth is from the crystal's own cell, and the screening part from two runs of the supercell with the same settings, with the hole and without. There the hole's atom is a species of its own, and the others may have softer PAW files.", "The reference was calculated at its measured structure.", "The remaining notes are on the crystal's structure and ground state.", "The gap in r²SCAN is typically 20 to 30% too narrow, by our tests."], "structure": {"cell": {"a": 6.113, "c": 8.635}, "sites": [["Mg", "4a", 0, 0.2326, 0], ["Mg", "4c", 0.251, 0.251, 0.375], ["Sn", "4b", 0.5, 0.2343, 0], ["O", "8d", 0.0132, 0.2532, 0.7578], ["O", "8d", 0.2552, 0.4782, 0.9905]], "relaxed_in": "r²SCAN", "starting_structure": "a calculated one from the Alexandria database"}, "values": {"binding_energy_from_the_valence_band_top_eV": 47.48, "binding_energy_shift_eV": -2.02, "initial_state_part_eV": -4.36, "screening_part_eV": 2.35, "binding_energy_from_the_valence_band_top_by_site_eV": {"Mg1": 47.23, "Mg2": 47.74}, "binding_energy_shift_by_site_eV": {"Mg1": -2.27, "Mg2": -1.76}, "initial_state_part_by_site_eV": {"Mg1": -4.56, "Mg2": -4.16}, "screening_part_by_site_eV": {"Mg1": 2.29, "Mg2": 2.4}, "counted_from": "the valence band's top", "reference_counted_from": "the Fermi level"}, "ground_state": {"method": "r²SCAN", "program": "our DFT code", "energy_above_hull_meV_per_atom": 0, "magnetic_order": "none"}, "run_times": {"this_property": ["Our DFT code, r²SCAN DFPT permittivity and Born charges with their ground state (28 atoms, 36 k-points, further k-points of its own for the field's response): 17 s on 16 vCPUs (AMD EPYC).", "pydefect, image-charge correction: 3 s on 4 vCPUs (AMD EPYC).", "Its runs, timed or not, include those on its reference."]}}